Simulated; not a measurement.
{"formula": "TaAu3", "space_group": "Pmmn", "property": "orbital make-up of the electronic states", "method": {"name": "r²SCAN, with Löwdin's projections of the states", "program": "our DFT code", "known_error": "In our tests on 61 crystals, our DFT code and VASP agreed within 0.05 eV on a centre and 1 point on a share nine times in ten, but another choice of orbitals often changes a share by 10 to 60% of itself, and typically moves a centre by 0.1 eV, or by 0.3 for an early metal's d and 0.7 for a metal's p."}, "notes": ["Our DFT code projects the states on free atoms' orbitals, made orthogonal by Löwdin's method, and our own script averages over energy, so counts and shares are approximate.", "A shell's centre is the mean energy of the middle 80% of its filled states, over all its element's atoms, and its marks are the means around their 10% and 90% points. Its count includes its share of the bonds, so a formally empty shell has one too.", "Energies are from the Fermi level, and states are counted down to −12 eV, or −17 for Ta 5d. A shell may have gaps between its marks, so its centre is a mean and needn't be a level. Weight in a distant band can pull a mark far out, and the centre too.", "Densities of states are of both spins, and are converged to about 5%, except beside narrow peaks and in dips. Those at the Fermi level are averaged over about 0.1 eV, so beside a steep edge they take in its tail.", "The rest of the states lies in shells that aren't named, such as most elements' outer s, or in no orbital, as between the atoms. Most metals' empty p shells aren't projected on, so their neighbours' counts and shares take in part of that weight.", "These states are calculated without spin–orbit coupling, which would split Au 5d and Ta 5d."], "caution": "The crystal's structure or ground state is in some doubt; see the notes after the results.", "values": {"filled_shells": {"Ta 5d": {"electrons_per_atom": 4.1, "centre_eV": -3.11, "lower_mark_eV": -7.2, "upper_mark_eV": -0.4}, "Au 5d": {"electrons_per_atom": 9.6, "centre_eV": -5.43, "lower_mark_eV": -7.3, "upper_mark_eV": -3.4}}, "states_at_the_fermi_level_per_eV_per_atom": 0.32, "mean_states_per_eV_per_atom_in_ranges_from_the_fermi_level": {"−1.5 to 0 eV": 0.43, "−0.3 to 0 eV": 0.34, "0 to 0.3 eV": 0.28, "0 to 1.5 eV": 0.85}, "shares_at_the_fermi_level_percent": {"Ta 5d": 66, "Au 5d": 18, "the rest": 15}, "states_at_the_fermi_level_per_eV_per_atom_of_its_element": {"Ta 5d": 0.84, "Au 5d": 0.078}}, "structure": {"origin_choice": 2, "cell": {"a": 4.719, "b": 6.083, "c": 4.804}, "sites": [["Ta", "2a", 0.25, 0.25, 0.1756], ["Au", "2b", 0.25, 0.75, 0.1521], ["Au", "4e", 0.25, 0.0017, 0.6696]], "relaxed_in": "r²SCAN", "starting_structure": "a calculated one from the Alexandria database"}, "ground_state": {"method": "r²SCAN", "program": "our DFT code", "energy_above_hull_meV_per_atom": 60, "magnetic_order": "none"}, "notes_on_the_results": {"notes": ["Within 1.5 eV of the Fermi level the density of states, per eV and atom and averaged over about 0.1 eV, is highest (1.44) at +1.10 eV. Within 1.5 eV of the Fermi level it is lowest (0.27) at +0.20 eV.", "The remaining notes are on the crystal's structure and ground state.", "Another structure of this formula, one from Alexandria in space group P4/mmm, lies 58 meV per atom below the crystal."]}, "run_times": {"this_property": ["Our DFT code, r²SCAN single point with density of states (8 atoms, 384 k-points, 2,156-point k-mesh for the density of states): 26 s on 16 vCPUs (Intel Xeon)."]}}